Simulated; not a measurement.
{"material": "amorphous SiO₂/largely crystalline HfO₂ with an oxide layer of Bi", "family": "dipole layers between amorphous silica and largely crystalline hafnia", "design": {"dopant": "Bi", "codopant": null, "share": 50}, "added_cations_1e14_per_cm2": {"Bi": 7.26}, "method": "Learned potentials made this structure. NEP89 quenched the two films, and PET-MAD relaxed them, and then, with every mass set to 25 u, melted the middle of the stack at 5000 K, held it at 3200 K for 4.5 ps, cooled it to 1400 K in 9 ps and then to 100 K, and relaxed it. r²SCAN at 500 eV (PAW, Γ point, dipole correction) then relaxed it for up to 12 steps, towards 0.12 eV/Å. Atoms tagged 0 stayed where the potentials put them, and those tagged 2 moved as one body. The undoped stacks' and crystalline oxides' values were calculated beforehand in the DFT code, with the same PAW files. A threshold shift is the vacuum step of a blank, which is the same stack with a layer of HfO₂, less this stack's.", "check_against_measurements": "This method missed its check: for six elements, differences between mean shifts were 0.32 V off, where 0.25 was allowed and predicting no change gives 0.44. That supports a large change's direction, and not its size. The other quantities are unchecked. No measured shift was compared for Bi.", "limits": "There is no silicon channel, gate metal or fixed charge, and the layer was put at the interface by hand. The potentials have no explicit long-range electrostatics. PET-MAD's energies favour large dipoles more than r²SCAN's do, so it probably exaggerates differences between layers. The slab's free faces can set its gap. The melt's height is fixed by an assumed volume for each oxide, which the added thickness mostly repeats.", "note": "This is one small glass. Its step scatters from glass to glass by 0.6 to 1.2 V, depending on the layer, so only the mean of many is a prediction. A state's shares are as the DFT code divides it among the atoms, and another division would give other shares.", "zero_of_the_shifts": "The blank only adds HfO₂ to HfO₂, which should shift nothing, yet its vacuum step lies 0.26 ± 0.05 V from that of the stack with no layer, for an unknown cause. So the zero of these shifts is unsure by about that much, and those from the blank were mostly more negative than the measured ones.", "threshold_shift_of_all_cells_V": {"mean": -0.673, "standard_error": 0.064, "cells": 128, "mean_from_the_stack_with_no_layer": -0.408}, "r2SCAN": {"vacuum_step_hafnia_less_silica_eV": -0.723, "slab_gap_eV": 3.511, "highest_filled_state_shares": {"Si": 0.0, "O": 0.96, "Hf": 0.04, "Bi": 0.0}, "lowest_empty_state_shares": {"Si": 0.01, "O": 0.46, "Hf": 0.07, "Bi": 0.46}, "threshold_shift_V": -1.369, "largest_force_left_eV_per_angstrom": 0.117, "dopants": {"Bi": {"effective_coordination_number": 3.48, "oxygen_bond_angstrom": 2.179, "share_of_its_oxygens_on_Si": 0.35, "share_of_its_oxygens_on_Hf": 0.5}}, "Si_O_Si_bridges": 41, "oxygens_on_one_Si": 14, "O_O_bonds": 0}, "structure_from_the_learned_potentials": {"cell_angstrom": [10.5, 10.5, 30.0], "elements": "Si O Si Si Si O O O O Si O O Si O O O O O Si O O Si O O Si Si O Si O Si O O O O Si O O Si O Si O O O Si Si O Si Si Si O Si O O O Si O O O O O O O O Si O O O O O Si O O O Hf Hf Hf Hf Hf Hf O Hf O Hf O O O O O Hf Hf O O O O Hf O O O Hf O O O O O Hf O O O O Hf Hf Hf Hf O O O O O O O O Hf O Hf O O O Hf O O O O Hf O O O O Hf O Hf O O Hf O O O Bi Bi O Bi Bi O Bi O O Bi O O Bi O O O O Bi", "tags": "11110110001110111110001100100110001001000111100100111100011001000011011112122121111121212221122221111212121121221211221111211221112211222222122211111111111111111111", "positions_angstrom": [[9.318, 7.966, 12.005], [10.178, 9.107, 12.732], [6.214, 7.885, 11.951], [2.262, 7.196, 9.658], [8.864, 7.868, 6.524], [10.43, 2.008, 12.112], [1.462, 5.952, 10.395], [5.533, 2.681, 6.862], [7.373, 4.471, 6.222], [2.384, 2.802, 9.077], [2.678, 9.63, 13.131], [9.154, 3.708, 10.484], [5.184, 4.939, 12.071], [10.433, 10.126, 8.752], [4.254, 10.129, 10.632], [8.903, 1.17, 9.993], [9.099, 8.222, 10.413], [3.423, 1.824, 9.79], [7.904, 7.498, 9.578], [9.747, 3.645, 5.573], [7.304, 3.575, 8.666], [9.928, 2.061, 5.953], [5.619, 6.466, 12.443], [10.023, 6.507, 12.163], [4.35, 5.27, 8.981], [6.373, 3.944, 7.372], [2.378, 8.189, 10.879], [0.784, 9.171, 7.74], [3.167, 4.187, 8.862], [1.039, 5.921, 11.978], [1.131, 4.324, 12.438], [6.188, 0.344, 5.843], [8.029, 0.079, 7.688], [1.421, 7.861, 8.426], [1.318, 2.826, 11.833], [2.064, 2.247, 7.614], [4.922, 0.519, 8.195], [6.391, 2.326, 11.9], [10.311, 8.581, 6.603], [8.949, 4.845, 6.354], [3.718, 6.763, 9.061], [1.952, 6.521, 13.16], [7.759, 7.93, 12.607], [8.52, 4.502, 9.231], [4.731, 0.881, 9.77], [1.906, 10.106, 7.057], [2.13, 1.106, 6.48], [9.134, 2.233, 11.169], [5.07, 1.144, 6.695], [5.334, 5.141, 7.713], [4.112, 9.37, 13.83], [4.102, 4.365, 13.167], [5.955, 1.718, 10.447], [7.945, 5.898, 9.799], [7.746, 10.481, 6.082], [3.649, 1.097, 5.897], [9.071, 6.394, 5.849], [4.87, 4.986, 10.48], [6.461, 3.94, 12.036], [9.815, 1.931, 7.582], [0.899, 1.515, 5.482], [5.504, 1.778, 13.078], [9.45, 4.824, 7.911], [9.256, 0.728, 8.521], [8.181, 7.773, 8.009], [7.981, 8.925, 5.643], [10.111, 2.585, 16.669], [7.938, 1.923, 12.196], [8.751, 1.072, 5.365], [7.788, 5.831, 17.398], [6.511, 7.992, 10.336], [1.23, 2.914, 10.185], [3.707, 7.075, 18.803], [7.116, 9.163, 24.206], [3.747, 7.451, 16.7], [8.866, 6.579, 23.107], [5.363, 1.327, 23.104], [5.579, 7.714, 19.307], [5.364, 6.577, 23.108], [7.36, 0.776, 18.708], [7.118, 5.124, 20.522], [10.16, 3.619, 19.43], [8.616, 2.467, 18.477], [0.744, 5.425, 15.594], [1.863, 10.458, 24.575], [8.875, 6.034, 20.855], [0.119, 5.17, 22.627], [1.654, 6.534, 20.951], [0.115, 9.166, 24.206], [1.864, 6.577, 23.111], [0.111, 10.42, 22.622], [10.309, 0.926, 18.663], [1.813, 1.31, 20.988], [3.612, 10.415, 22.62], [0.115, 3.914, 24.208], [7.116, 2.44, 22.816], [1.862, 2.764, 24.632], [7.454, 8.676, 19.659], [1.794, 7.709, 19.227], [4.004, 8.128, 14.849], [0.774, 5.94, 18.669], [8.866, 8.015, 24.633], [1.982, 8.222, 17.211], [5.364, 10.456, 24.577], [6.949, 0.018, 20.491], [0.116, 7.696, 22.816], [1.908, 3.425, 17.62], [3.759, 1.558, 18.686], [8.862, 10.456, 24.581], [3.633, 0.497, 20.361], [8.866, 1.328, 23.106], [3.615, 9.164, 24.205], [0.287, 0.07, 20.455], [1.864, 8.017, 24.635], [7.526, 2.157, 16.651], [5.559, 8.249, 17.297], [7.116, 10.414, 22.621], [3.614, 7.69, 22.819], [9.166, 8.025, 15.312], [2.214, 9.557, 19.948], [5.598, 6.417, 20.915], [3.856, 2.166, 14.102], [0.114, 2.448, 22.813], [2.405, 5.042, 14.531], [8.94, 6.892, 17.783], [7.116, 7.69, 22.817], [8.862, 5.206, 24.578], [0.243, 4.584, 17.257], [8.879, 0.813, 20.934], [10.386, 8.721, 19.584], [5.365, 2.764, 24.63], [3.611, 5.163, 22.625], [0.147, 5.21, 20.485], [5.054, 9.493, 20.052], [7.112, 5.164, 22.622], [3.614, 2.441, 22.817], [5.362, 5.205, 24.58], [3.613, 3.912, 24.208], [8.866, 2.765, 24.634], [1.862, 1.329, 23.103], [5.429, 1.281, 21.023], [5.365, 8.015, 24.631], [7.115, 3.912, 24.206], [1.864, 5.207, 24.587], [7.403, 10.294, 15.514], [7.317, 3.368, 19.729], [8.777, 1.44, 15.032], [7.122, 7.999, 15.034], [4.281, 0.223, 14.746], [5.901, 0.704, 16.807], [8.913, 8.933, 18.067], [10.468, 0.124, 15.557], [2.21, 10.204, 11.194], [7.055, 6.078, 16.007], [4.614, 2.528, 16.044], [3.988, 3.547, 17.795], [6.7, 5.929, 18.646], [3.542, 5.566, 16.109], [0.536, 8.663, 14.683], [8.63, 4.439, 17.474], [5.38, 9.006, 12.793], [2.242, 3.104, 14.836], [2.558, 2.002, 12.422], [1.252, 1.294, 17.049]]}, "structure_after_r2SCAN": {"cell_angstrom": [10.5, 10.5, 30.0], "elements": "Si O Si Si Si O O O O Si O O Si O O O O O Si O O Si O O Si Si O Si O Si O O O O Si O O Si O Si O O O Si Si O Si Si Si O Si O O O Si O O O O O O O O Si O O O O O Si O O O Hf Hf Hf Hf Hf Hf O Hf O Hf O O O O O Hf Hf O O O O Hf O O O Hf O O O O O Hf O O O O Hf Hf Hf Hf O O O O O O O O Hf O Hf O O O Hf O O O O Hf O O O O Hf O Hf O O Hf O O O Bi Bi O Bi Bi O Bi O O Bi O O Bi O O O O Bi", "tags": "11110110001110111110001100100110001001000111100100111100011001000011011112122121111121212221122221111212121121221211221111211221112211222222122211111111111111111111", "positions_angstrom": [[9.444, 7.956, 11.994], [10.311, 9.112, 12.694], [6.351, 7.917, 11.946], [2.273, 7.21, 9.653], [8.864, 7.868, 6.524], [10.469, 2.024, 12.128], [1.505, 5.955, 10.399], [5.533, 2.681, 6.862], [7.373, 4.471, 6.222], [2.384, 2.802, 9.077], [2.826, 9.616, 13.132], [9.19, 3.705, 10.468], [5.292, 4.971, 12.033], [10.433, 10.126, 8.752], [4.318, 10.161, 10.644], [8.933, 1.17, 9.999], [9.229, 8.154, 10.39], [3.446, 1.838, 9.791], [7.981, 7.492, 9.582], [9.747, 3.645, 5.573], [7.304, 3.575, 8.666], [9.928, 2.061, 5.953], [5.72, 6.498, 12.398], [10.134, 6.501, 12.222], [4.35, 5.27, 8.981], [6.373, 3.944, 7.372], [2.389, 8.223, 10.855], [0.784, 9.171, 7.74], [3.167, 4.187, 8.862], [1.138, 5.916, 11.99], [1.207, 4.325, 12.449], [6.188, 0.344, 5.843], [8.029, 0.079, 7.688], [1.421, 7.861, 8.426], [1.369, 2.827, 11.851], [2.064, 2.247, 7.614], [4.922, 0.519, 8.195], [6.457, 2.351, 11.818], [10.311, 8.581, 6.603], [8.949, 4.845, 6.354], [3.718, 6.763, 9.061], [2.122, 6.522, 13.11], [7.893, 7.916, 12.59], [8.525, 4.497, 9.23], [4.766, 0.907, 9.761], [1.906, 10.106, 7.057], [2.13, 1.106, 6.48], [9.183, 2.238, 11.166], [5.07, 1.144, 6.695], [5.334, 5.141, 7.713], [4.285, 9.41, 13.801], [4.245, 4.39, 13.15], [6.018, 1.756, 10.362], [7.963, 5.892, 9.807], [7.746, 10.481, 6.082], [3.649, 1.097, 5.897], [9.071, 6.394, 5.849], [4.899, 4.988, 10.466], [6.56, 3.965, 11.962], [9.815, 1.931, 7.582], [0.899, 1.515, 5.482], [5.523, 1.779, 12.939], [9.45, 4.824, 7.911], [9.256, 0.728, 8.521], [8.181, 7.773, 8.009], [7.981, 8.925, 5.643], [10.459, 2.642, 16.607], [7.98, 1.923, 12.18], [8.751, 1.072, 5.365], [8.156, 5.85, 17.315], [6.621, 8.046, 10.335], [1.251, 2.903, 10.202], [4.132, 7.105, 18.733], [7.602, 9.209, 24.131], [4.093, 7.471, 16.656], [9.352, 6.625, 23.032], [5.85, 1.373, 23.03], [6.003, 7.75, 19.234], [5.85, 6.622, 23.033], [7.805, 0.779, 18.631], [7.589, 5.187, 20.457], [10.552, 3.696, 19.344], [9.006, 2.501, 18.436], [1.002, 5.53, 15.574], [2.349, 10.504, 24.5], [9.356, 6.076, 20.789], [0.605, 5.216, 22.553], [2.128, 6.578, 20.886], [0.602, 9.212, 24.132], [2.35, 6.623, 23.036], [0.598, 10.466, 22.548], [10.762, 0.987, 18.592], [2.285, 1.374, 20.914], [4.099, 10.461, 22.546], [0.602, 3.96, 24.134], [7.602, 2.486, 22.742], [2.349, 2.81, 24.557], [7.888, 8.691, 19.564], [2.222, 7.766, 19.197], [4.247, 8.155, 14.806], [1.192, 6.005, 18.63], [9.352, 8.061, 24.559], [2.363, 8.262, 17.173], [5.85, 10.502, 24.502], [7.41, 0.033, 20.427], [0.602, 7.742, 22.742], [2.253, 3.5, 17.606], [4.187, 1.633, 18.617], [9.349, 10.502, 24.506], [4.098, 0.555, 20.293], [9.352, 1.374, 23.031], [4.102, 9.209, 24.13], [0.76, 0.134, 20.373], [2.351, 8.063, 24.56], [7.844, 2.247, 16.634], [5.971, 8.272, 17.186], [7.603, 10.459, 22.546], [4.1, 7.736, 22.744], [9.365, 8.148, 15.354], [2.669, 9.606, 19.913], [6.078, 6.497, 20.854], [4.01, 2.18, 14.109], [0.601, 2.494, 22.739], [2.626, 5.096, 14.514], [9.35, 6.869, 17.712], [7.602, 7.736, 22.743], [9.348, 5.252, 24.503], [0.564, 4.668, 17.248], [9.339, 0.864, 20.852], [10.833, 8.778, 19.51], [5.851, 2.81, 24.556], [4.097, 5.209, 22.55], [0.622, 5.236, 20.436], [5.504, 9.541, 19.957], [7.599, 5.21, 22.548], [4.1, 2.487, 22.742], [5.849, 5.251, 24.506], [4.1, 3.958, 24.133], [9.353, 2.81, 24.559], [2.348, 1.375, 23.028], [5.907, 1.312, 20.945], [5.851, 8.061, 24.556], [7.601, 3.958, 24.131], [2.351, 5.253, 24.513], [7.674, 10.402, 15.447], [7.733, 3.415, 19.688], [9.089, 1.528, 14.996], [7.316, 8.069, 15.07], [4.432, 0.255, 14.719], [6.256, 0.782, 16.809], [9.355, 8.926, 17.994], [10.777, 0.192, 15.47], [2.286, 10.231, 11.222], [7.398, 6.092, 15.938], [4.901, 2.584, 15.956], [4.336, 3.626, 17.718], [7.099, 5.963, 18.582], [3.832, 5.598, 16.051], [0.73, 8.699, 14.633], [8.974, 4.449, 17.4], [5.543, 9.069, 12.758], [2.428, 3.163, 14.862], [2.6, 2.011, 12.46], [1.629, 1.388, 16.928]]}, "run_times": ["melt and quench of 2 cells with the learned potential PET-MAD, 64 runs (164 atoms): 2,056 to 6,137 s each on 4 vCPUs (AMD EPYC, Intel Xeon).", "r²SCAN relaxation, 128 runs (164 atoms): 102 to 1,683 s each on 16 vCPUs (AMD EPYC, Intel Xeon).", "HSE06 single point, 4 runs (164 atoms): 392 to 1,036 s each on 16 vCPUs (AMD EPYC, Intel Xeon)."]}